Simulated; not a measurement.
{"formula": "NaSrVO4", "space_group": "P2_1/c", "property": "electric field gradients and quadrupole couplings", "method": {"name": "r²SCAN", "program": "dft", "known_error": "In our tests on 74 crystals, 83 quadrupole couplings of various elements lay typically 10% from the measured ones, and within 25% four times in five, though small ones can be far off."}, "notes": ["The gradients are for atoms at rest. Vzz is the tensor's principal value of largest size. A coupling is the size of eQVzz/h, for the isotope's tabulated quadrupole moment Q (Stone, IAEA, INDC(NDS)-0833, 2021). A site's number counts its element's sites in the structure's order.", "The remaining notes are on the crystal's structure and ground state.", "In a chromate or an alkali metal's vanadate, the gap in r²SCAN can be too wide, as four were by 15 to 23% in our tests."], "caution": "Some of these results are doubtful; see the notes after them.", "structure": {"cell": {"a": 5.709, "b": 7.198, "c": 10.891, "beta": 116.76}, "sites": [["Na", "4e", 0.2073, 0.1715, 0.4255], ["Sr", "4e", 0.4844, 0.0053, 0.2023], ["V", "4e", 0.1503, 0.7288, 0.4204], ["O", "4e", 0.1739, 0.2429, 0.6965], ["O", "4e", 0.2171, 0.6896, 0.0807], ["O", "4e", 0.2232, 0.0008, 0.936], ["O", "4e", 0.3606, 0.6636, 0.8699]], "relaxed_in": "r²SCAN", "starting_structure": "a calculated one from the Open Quantum Materials Database"}, "values": {"sites": {"Na": {"Vzz_1e21_V_per_m2": -0.57, "asymmetry": 0.33, "Vzz_axis": "at 55° to its shortest bond (to O)", "isotope": "23Na", "quadrupole_coupling_size_MHz": 1.44, "highest_NQR_line_MHz": 0.735}, "Sr": {"Vzz_1e21_V_per_m2": 4.09, "asymmetry": 0.61, "isotope": "87Sr", "quadrupole_coupling_size_MHz": 30.2, "highest_NQR_line_MHz": 4.87}, "V": {"Vzz_1e21_V_per_m2": -1.94, "asymmetry": 0.23, "isotope": "51V", "quadrupole_coupling_size_MHz": 2.44, "highest_NQR_line_MHz": 0.519}, "O1": {"Vzz_1e21_V_per_m2": 1.63, "asymmetry": 0.79, "isotope": "17O", "quadrupole_coupling_size_MHz": 1.01, "highest_NQR_line_MHz": 0.277}, "O2": {"Vzz_1e21_V_per_m2": -1.38, "asymmetry": 0.75, "isotope": "17O", "quadrupole_coupling_size_MHz": 0.856, "highest_NQR_line_MHz": 0.236}, "O3": {"Vzz_1e21_V_per_m2": 1.46, "asymmetry": 0.93, "isotope": "17O", "quadrupole_coupling_size_MHz": 0.901, "highest_NQR_line_MHz": 0.241}, "O4": {"Vzz_1e21_V_per_m2": -1.36, "asymmetry": 0.75, "isotope": "17O", "quadrupole_coupling_size_MHz": 0.845, "highest_NQR_line_MHz": 0.233}}}, "ground_state": {"method": "r²SCAN", "program": "dft", "energy_above_hull_meV_per_atom": 0, "magnetic_order": "none"}, "notes_on_the_results": {"notes": ["Where the asymmetry is near 1, Vzz's sign and axis say little."]}, "run_times": {"this_property": ["r²SCAN single point with electric field gradients (28 atoms, 108 k-points): 26 s on 16 vCPUs (Intel Xeon)."]}}